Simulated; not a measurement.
{"formula": "Mg2HgSe3", "space_group": "Cc", "property": "point defect", "of": {"defect": "La on Hg's site"}, "method": {"name": "r²SCAN+rVV10 supercell at one k-point, searched from several starting structures in PBEsol, corrected for its size, and set against HSE06's band edges", "program": "VASP 6.6.1, with our DFT code for the band edges and the permittivity, and pydefect 0.10.1 for the correction"}, "notes": ["Charges from +1 to −1 were calculated, in a supercell of 48 atoms whose images lie 11.2 Å apart. There, at one mean-value k-point, away from Γ, VASP relaxed ten defect structures with PBEsol, and then, with r²SCAN+rVV10, the best at each charge that the defect held. A relaxation stops, often at its first step in the second functional, once it is predicted to gain under 4 meV more in the first or 8 meV in the second, and that gain is counted. One that runs out of steps may have up to 50 meV left. The size correction (after Kumagai and Oba) uses a static permittivity of 9.6 to 10.8 by axis.", "Where La has a partly filled d or f shell, its levels are less sure, since r²SCAN misplaces such a shell.", "Only the nearest neighbours are listed, so longer bonds may be left out.", "The remaining notes are on the crystal's structure and ground state.", "The gap in r²SCAN+rVV10 is typically 20 to 30% too narrow, by our tests."], "caution": "Some of these results are doubtful; see the notes after them.", "structure": {"cell": {"a": 7.337, "b": 12.709, "c": 7.361, "beta": 109.6}, "sites": [["Mg", "4a", 0, 0.0821, 0], ["Mg", "4a", 0.0043, 0.2491, 0.5003], ["Hg", "4a", 0.0036, 0.4137, -0.0001], ["Se", "4a", 0.3707, 0.0876, 0.116], ["Se", "4a", 0.3745, 0.2571, 0.6309], ["Se", "4a", 0.3896, 0.4161, 0.1309]], "relaxed_in": "r²SCAN+rVV10", "starting_structure": "a calculated one from the Alexandria database"}, "values": {"host_band_gap_eV": 2.2, "stable_charges": [1, 0], "further_charges_may_be_stable": true, "transition_levels": [{"charges": "+1/0", "above_valence_band_eV": null, "below_conduction_band_eV": null}], "formation_energy_with_fermi_level_at_valence_band_top_eV": {"+1": 0.18, "0": null, "-1": 4.6}, "formation_energy_with_fermi_level_in_mid_gap_eV": 1.28, "growth_for_these_energies": {"favours_the_defect": "most", "chemical_potentials_from_elements_at_0_K_eV": {"La": -5.13, "Hg": 0.0}, "in_equilibrium_with": ["the phases into which the crystal would decompose, in its place", "elemental Hg", "solid HgSe from the Materials Project", "solid La₁₀Se₁₉ from the Materials Project"]}, "unpaired_electrons": {"+1": 0, "0": 1}}, "ground_state": {"method": "r²SCAN+rVV10", "program": "our DFT code", "energy_above_hull_meV_per_atom": 33, "magnetic_order": "none"}, "notes_on_the_results": {"notes": ["Aligned by the mean electrostatic potential, HSE06's valence-band top lies 0.30 eV below r²SCAN+rVV10's, and its conduction-band bottom 0.18 eV above r²SCAN+rVV10's, whose gap is 1.72 eV with the supercell's settings. These values leave out spin–orbit coupling, which narrows the ground state's gap by 0.10 eV. Unless it is said below, a deep level stays put while those edges move, so its depth changes by that edge's shift.", "It isn't known whether the defect can turn negative.", "At a charge of +1, it has 4 Se at 2.84 to 2.87 Å, where Hg had 4 Se at 2.67 Å. At a charge of 0 the defect has the localised electron. 39% of its orbital is on one Hg, with 44% in all on four Se and 6% on one La, up to 5.2 Å away. The Hg's 4 bonds to Se, of 2.64 to 2.75 Å, lengthen by between 0.18 and 0.32 Å. The Hg moves 0.61 Å relative to those neighbours.", "At a charge of −1 it or the atoms near it can rearrange, but the best such structure that was found misses being stable by 0.12 eV where it comes nearest: it has 4 Se at 2.85 to 2.93 Å and 1 Hg at 3.06 Å, where Hg had 4 Se at 2.67 Å, and one Hg atom has moved 1.7 Å towards the defect's site.", "These energies put the crystal 33 meV per atom above its competing phases of other formulas, so it is taken as level with them, which narrows the chemical potentials' range or fixes them.", "These further numbers aren't settled. The distortion that traps the electron costs 1.02 eV, so that its light would peak at 1.08 eV.", "At a charge of 0 the electron is loosely trapped. In our tests such ones came out up to 1.1 eV deeper than in HSE06, so that charge's energy and levels aren't settled.", "These numbers aren't settled, and are only for information. With the Fermi level at the valence-band top, the formation energy came out at 2.28 eV at a charge of 0. A localised carrier's energy is from an orbital of the distorted cell without it, and moves with its band edge from r²SCAN to HSE06. Counted from the valence-band top, the runs put the level (+1/0) at 2.10 eV."], "on_the_method": {"known_error": "Twenty donors' levels were 0.15 eV from measured ones on average, but the seven deeper than 0.1 eV were 0.4 off and the worst 1.4; formation energies were 0.5 eV off for Schottky and Frenkel pairs, nearly all in halides, and a like calculation of neutral oxygen vacancies was 0.8 eV off."}}, "run_times": {"this_property": ["Our DFT code, r²SCAN single point, 2 runs (12 atoms): 9 s (3×3×3 k-mesh) and 46 s (5×5×5 k-mesh) on 4 vCPUs.", "Our DFT code, r²SCAN single point with band energies, 2 runs (12 atoms, 3×3×3 k-mesh): 12 s (bands at 13 k-points) and 52 s (bands at 78 k-points) on 4 vCPUs.", "Our DFT code, HSE06 single point with band energies (12 atoms, 3×3×3 k-mesh, bands at 2 k-points): 83 s on 16 vCPUs (AMD EPYC).", "Our DFT code, r²SCAN single point with band energies (12 atoms, 4×4×4 k-mesh, bands at 4 k-points): 14 s on 4 vCPUs (AMD EPYC 9R45).", "Our DFT code, r²SCAN DFPT Γ-point phonons, permittivity and Born charges with their ground state (12 atoms, 60 k-points, further k-points of its own for the field's response): 4.9 min on 4 vCPUs (AMD EPYC 9R45).", "pydefect, finite-size charge corrections, 13 runs: 2 to 3 s each on 4 vCPUs, summing to 27 s.", "Its runs, timed or not, include those on the perfect crystal, and any on an element, but not those behind its hull of competing phases."]}}